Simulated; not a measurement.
{"formula": "KAg2SbS4", "space_group": "I-42m", "property": "Pockels effect", "method": {"name": "r²SCAN perturbation theory for χ⁽²⁾, the Raman tensors and the Born charges, and r²SCAN+rVV10 finite displacements for the vibrations at Γ, in a clamped cell at 0 K and at low optical frequency", "program": "The DFT code, with our own scripts for combining those by Veithen, Gonze and Ghosez's formula", "known_error": "In our tests on three crystals whose gaps in r²SCAN are under 1.5 eV, CdSe's r was 0.9 times the measured one, GaAs's 1.4 times, and CuCl's had the wrong sign."}, "notes": ["r is in Voigt's notation, with x, y and z along a, b and c. Symmetry gives the entries that aren't listed, and all change sign in the inverted crystal.", "Each largest value is over all polarisations of the light and directions of the field. The field's sense, which isn't given, is the one that makes r positive, and its parts' signs follow that.", "A field E changes the refractive index n by −n³rE/2.", "A direction in square brackets is a lattice vector's.", "The values leave out spin–orbit coupling.", "The remaining notes are on the crystal's structure and ground state.", "r²SCAN+rVV10 puts Cu's and Ag's filled d levels too high, so such a compound's gap is typically 0.6 to 1.1 eV too narrow, and can close."], "structure": {"cell": {"a": 6.865, "c": 8.349}, "sites": [["K", "2a", 0, 0, 0], ["Ag", "4d", 0, 0.5, 0.25], ["Sb", "2b", 0, 0, 0.5], ["S", "8i", 0.1996, 0.1996, 0.3409]], "relaxed_in": "r²SCAN+rVV10", "starting_structure": "a measured one from the Crystallography Open Database"}, "values": {"largest_r_pm_per_V": 6.22, "largest_n3r_pm_per_V": 90.3, "largest_n3r_over_the_permittivity_along_the_field_pm_per_V": 9.22, "of_the_largest_r": {"light_polarised": "along [111]", "field": "at θ = 68° from z and φ = 45° from x", "electrons_part_pm_per_V": 3.04, "ions_part_pm_per_V": 3.18, "clamped_permittivity_along_the_field": 9.82, "vibrations_that_give_most": [{"frequency_cm-1": 223, "part_pm_per_V": 2.59, "kinetic_energy": "82% on S and 12% on Ag"}, {"frequency_cm-1": 379, "part_pm_per_V": -0.72, "kinetic_energy": "79% on S and 21% on Sb"}, {"frequency_cm-1": 39, "part_pm_per_V": 0.64, "kinetic_energy": "41% on S, 31% on Ag and 22% on K"}]}, "r_pm_per_V": {"r41": 5.83, "r63": 4.1}, "electrons_parts_pm_per_V": {"r41": 2.79, "r63": 2.25}, "ions_parts_pm_per_V": {"r41": 3.04, "r63": 1.85}, "refractive_indices_for_light_polarised": {"across c": 2.545, "along c": 2.289}}, "ground_state": {"method": "r²SCAN+rVV10", "program": "dft", "energy_above_hull_meV_per_atom": 8, "magnetic_order": "none"}, "notes_on_the_results": {"notes": ["The electrons' response keeps r²SCAN's own gap, which is about 0.6 eV on its k-mesh, though a mesh can miss the band edges. The cell is clamped, as above its acoustic resonances, so the part that a piezoelectric strain adds is left out.", "The product n³r is largest for about the same light and field as r.", "The ratio of n³r to the clamped permittivity along the field is largest for about the same light and field as r."]}, "run_times": {"this_property": ["r²SCAN DFPT Raman tensors and χ⁽²⁾ with their ground state (8 atoms, 4×4×4 k-mesh, 6×6×6 k-mesh for the density and further k-points of its own for the field's response): 2.1 min on 16 vCPUs (AMD EPYC).", "r²SCAN+rVV10 finite-difference Γ-point phonons with their ground state (8 atoms, 5×5×5 k-mesh): 3.0 min on 4 vCPUs (Intel Xeon Platinum 8259CL).", "r²SCAN DFPT permittivity and Born charges with their ground state (8 atoms, 5×5×5 k-mesh, further k-points of its own for the field's response): 24 s on 16 vCPUs (AMD EPYC).", "Together these used 52 vCPU-minutes."]}}